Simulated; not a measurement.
{"formula": "SrMn2(PO4)2", "space_group": "P-1", "property": "electric field gradients and quadrupole couplings", "method": {"name": "r²SCAN+U (U = 1.7 eV on Mn)", "program": "dft", "known_error": "In our tests on 74 crystals, none a known magnet or with a U, 83 quadrupole couplings lay typically 10% from the measured ones, but small ones can be far off, and in four salts with nearly degenerate d orbitals Fe's Mössbauer splittings were mostly 1.6 to 3 times too large."}, "notes": ["The gradients are for atoms at rest. Vzz is the tensor's principal value of largest size. A coupling is the size of eQVzz/h, for the isotope's tabulated quadrupole moment Q (Stone, IAEA, INDC(NDS)-0833, 2021). A site's number counts its element's sites in the structure's order.", "The gradients are those of the magnetic state, whose order, uneven filling of the orbitals or slight distortion can give a site a gradient or an asymmetry that the structure's symmetry forbids. Where it makes a site's atoms differ, the largest is given. An NQR line leaves out the hyperfine field of that order, which would split it.", "The remaining notes are on the crystal's structure and ground state.", "In our tests on oxides of divalent Mn or Ni, the gap in r²SCAN with a U was mostly too narrow, by up to 1.8 eV.", "r²SCAN+U can choose the wrong magnetic order, or give one to a crystal that really has none."], "caution": "Some of these results are doubtful; see the notes after them.", "values": {"sites": {"Sr1": {"Vzz_1e21_V_per_m2": -4.6, "asymmetry": 0.49, "isotope": "87Sr", "quadrupole_coupling_size_MHz": 33.9, "highest_NQR_line_MHz": 5.54}, "Sr2": {"Vzz_1e21_V_per_m2": 6.16, "asymmetry": 0.82, "isotope": "87Sr", "quadrupole_coupling_size_MHz": 45.4, "highest_NQR_line_MHz": 7.14}, "Mn1": {"Vzz_1e21_V_per_m2": -3.71, "asymmetry": 0.58, "Vzz_axis": "towards a neighbouring O", "isotope": "55Mn", "quadrupole_coupling_size_MHz": 29.6, "highest_NQR_line_MHz": 8.4}, "Mn2": {"Vzz_1e21_V_per_m2": 5.35, "asymmetry": 0.49, "Vzz_axis": "at 53° to its shortest bond (to O)", "isotope": "55Mn", "quadrupole_coupling_size_MHz": 42.7, "highest_NQR_line_MHz": 12.3}, "Mn3": {"Vzz_1e21_V_per_m2": 5.66, "asymmetry": 0.77, "Vzz_axis": "at 87° to its shortest bond (to O)", "isotope": "55Mn", "quadrupole_coupling_size_MHz": 45.2, "highest_NQR_line_MHz": 12.4}, "Mn4": {"Vzz_1e21_V_per_m2": -3.83, "asymmetry": 0.99, "isotope": "55Mn", "quadrupole_coupling_size_MHz": 30.6, "highest_NQR_line_MHz": 8.1}, "P1": {"Vzz_1e21_V_per_m2": -2.19, "asymmetry": 0.92}, "P2": {"Vzz_1e21_V_per_m2": -0.9, "asymmetry": 0.94}, "P3": {"Vzz_1e21_V_per_m2": -2.54, "asymmetry": 0.2}, "P4": {"Vzz_1e21_V_per_m2": -0.94, "asymmetry": 0.91}, "O1": {"Vzz_1e21_V_per_m2": 8.48, "asymmetry": 0.05, "isotope": "17O", "quadrupole_coupling_size_MHz": 5.25, "highest_NQR_line_MHz": 1.57}, "O2": {"Vzz_1e21_V_per_m2": 8.04, "asymmetry": 0.3, "isotope": "17O", "quadrupole_coupling_size_MHz": 4.98, "highest_NQR_line_MHz": 1.47}, "O3": {"Vzz_1e21_V_per_m2": 8.76, "asymmetry": 0.49, "isotope": "17O", "quadrupole_coupling_size_MHz": 5.43, "highest_NQR_line_MHz": 1.56}, "O4": {"Vzz_1e21_V_per_m2": 8.57, "asymmetry": 0.28, "isotope": "17O", "quadrupole_coupling_size_MHz": 5.31, "highest_NQR_line_MHz": 1.57}, "O5": {"Vzz_1e21_V_per_m2": 9.23, "asymmetry": 0.14, "isotope": "17O", "quadrupole_coupling_size_MHz": 5.71, "highest_NQR_line_MHz": 1.71}, "O6": {"Vzz_1e21_V_per_m2": 8.04, "asymmetry": 0.16, "isotope": "17O", "quadrupole_coupling_size_MHz": 4.98, "highest_NQR_line_MHz": 1.49}, "O7": {"Vzz_1e21_V_per_m2": 8.86, "asymmetry": 0.58, "isotope": "17O", "quadrupole_coupling_size_MHz": 5.48, "highest_NQR_line_MHz": 1.55}, "O8": {"Vzz_1e21_V_per_m2": 7.99, "asymmetry": 0.45, "isotope": "17O", "quadrupole_coupling_size_MHz": 4.95, "highest_NQR_line_MHz": 1.43}, "O9": {"Vzz_1e21_V_per_m2": 8.2, "asymmetry": 0.44, "isotope": "17O", "quadrupole_coupling_size_MHz": 5.08, "highest_NQR_line_MHz": 1.47}, "O10": {"Vzz_1e21_V_per_m2": 8.37, "asymmetry": 0.13, "isotope": "17O", "quadrupole_coupling_size_MHz": 5.18, "highest_NQR_line_MHz": 1.55}, "O11": {"Vzz_1e21_V_per_m2": 8.18, "asymmetry": 0.64, "isotope": "17O", "quadrupole_coupling_size_MHz": 5.06, "highest_NQR_line_MHz": 1.42}, "O12": {"Vzz_1e21_V_per_m2": 7.61, "asymmetry": 0.46, "isotope": "17O", "quadrupole_coupling_size_MHz": 4.71, "highest_NQR_line_MHz": 1.36}, "O13": {"Vzz_1e21_V_per_m2": 7.46, "asymmetry": 0.02, "isotope": "17O", "quadrupole_coupling_size_MHz": 4.62, "highest_NQR_line_MHz": 1.39}, "O14": {"Vzz_1e21_V_per_m2": 7.9, "asymmetry": 0.46, "isotope": "17O", "quadrupole_coupling_size_MHz": 4.89, "highest_NQR_line_MHz": 1.41}, "O15": {"Vzz_1e21_V_per_m2": 8.8, "asymmetry": 0.14, "isotope": "17O", "quadrupole_coupling_size_MHz": 5.44, "highest_NQR_line_MHz": 1.63}, "O16": {"Vzz_1e21_V_per_m2": 8.49, "asymmetry": 0.09, "isotope": "17O", "quadrupole_coupling_size_MHz": 5.26, "highest_NQR_line_MHz": 1.57}}}, "structure": {"cell": {"a": 8.863, "b": 9.179, "c": 9.051, "alpha": 69.04, "beta": 89.92, "gamma": 89.34}, "sites": [["Sr", "2i", 0.2405, 0.198, 0.3172], ["Sr", "2i", 0.2637, 0.6141, 0.8951], ["Mn", "2i", 0.1042, 0.7423, 0.483], ["Mn", "2i", 0.216, 0.9006, 0.1138], ["Mn", "2i", 0.2635, 0.383, 0.6225], ["Mn", "2i", 0.424, 0.0083, 0.7459], ["P", "2i", 0.074, 0.5315, 0.2721], ["P", "2i", 0.0802, 0.9529, 0.7318], ["P", "2i", 0.4269, 0.2186, 0.9656], ["P", "2i", 0.4383, 0.7466, 0.5502], ["O", "2i", 0.0655, 0.8087, 0.6823], ["O", "2i", 0.0763, 0.9632, 0.2981], ["O", "2i", 0.0931, 0.3985, 0.4397], ["O", "2i", 0.0949, 0.4389, 0.7641], ["O", "2i", 0.1165, 0.8931, 0.9084], ["O", "2i", 0.1533, 0.4749, 0.1529], ["O", "2i", 0.1502, 0.6795, 0.2805], ["O", "2i", 0.2018, 0.0629, 0.6314], ["O", "2i", 0.3116, 0.6234, 0.5903], ["O", "2i", 0.3278, 0.1064, 0.0988], ["O", "2i", 0.3809, 0.2073, 0.8057], ["O", "2i", 0.3907, 0.8852, 0.402], ["O", "2i", 0.4151, 0.383, 0.9633], ["O", "2i", 0.4077, 0.8426, 0.9938], ["O", "2i", 0.4089, 0.3229, 0.469], ["O", "2i", 0.4532, 0.7999, 0.6936]], "relaxed_in": "r²SCAN+U (U = 1.7 eV on Mn)", "starting_structure": "a calculated one from the Materials Project"}, "ground_state": {"method": "r²SCAN+U", "program": "dft", "energy_above_hull_meV_per_atom": 0, "magnetic_order": "ferrimagnetic"}, "notes_on_the_results": {"notes": ["By Löwdin's projections, Mn2's d orbitals hold 5.19 electrons, and dxy + dx²−y² − (dxz + dyz)/2 − dz² is +0.03, with z along the axis of Vzz; Mn3's d orbitals hold 5.19 electrons, and dxy + dx²−y² − (dxz + dyz)/2 − dz² is +0.04, with z along the axis of Vzz; Mn4's d orbitals hold 5.21 electrons, and dxy + dx²−y² − (dxz + dyz)/2 − dz² is −0.02, with z along the axis of Vzz. These counts move charge from anions to cations, so they compare only between sites with like neighbours, and to about 0.03 electron. A positive imbalance makes Vzz more positive, but uneven p orbitals, which aren't counted, often outweigh it.", "Where the asymmetry is near 1, Vzz's sign and axis say little.", "The remaining notes are on the crystal's structure and ground state.", "Its opposed Mn moments are equal, as in an antiferromagnet, and it counts as ferrimagnetic only because no symmetry relates their sites."]}, "run_times": {"this_property": ["r²SCAN+U single point with electric field gradients (52 atoms, 64 k-points, spin-polarised): 2.4 min on 16 vCPUs (AMD EPYC).", "r²SCAN+U single point (52 atoms, 64 k-points, spin-polarised): 3.5 min on 16 vCPUs (AMD EPYC).", "Together these used 95 vCPU-minutes."]}}